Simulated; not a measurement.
{"formula": "K2AgAs3Se6", "space_group": "P2_1/c", "property": "point defect", "of": {"defect": "interstitial Se"}, "method": {"name": "r²SCAN+rVV10 supercell at one k-point, searched from several starting structures in PBEsol, corrected for its size, and set against HSE06's band edges", "program": "VASP 6.6.1, with our DFT code for the band edges and the permittivity, and pydefect 0.10.1 for the correction"}, "notes": ["Charges from +2 to −2 were calculated, in a supercell of 96 atoms whose images lie 14.7 Å apart. There, at one mean-value k-point, away from Γ, VASP relaxed 16 defect structures with PBEsol, and then, with r²SCAN+rVV10, the best at each charge that the defect held. A relaxation stops, often at its first step in the second functional, once it is predicted to gain under 4 meV more in the first or 8 meV in the second, and that gain is counted. One that runs out of steps may have up to 50 meV left. The size correction (after Kumagai and Oba) uses a static permittivity of 8.9 to 11.8 by axis.", "The remaining notes are on the crystal's structure and ground state.", "r²SCAN+rVV10 puts Cu's and Ag's filled d levels too high, so such a compound's gap is typically 0.6 to 1.1 eV too narrow, and can close."], "caution": "Some of these results are doubtful; see the notes after them.", "values": {"host_band_gap_eV": 2.14, "stable_charges": [2, 1, 0, -2], "further_charges_may_be_stable": true, "transition_levels": [{"charges": "+2/+1", "above_valence_band_eV": 0.33, "below_conduction_band_eV": 1.8}, {"charges": "+1/0", "above_valence_band_eV": 0.45, "below_conduction_band_eV": 1.69}, {"charges": "0/-2", "above_valence_band_eV": 1.45, "below_conduction_band_eV": 0.69}], "formation_energy_with_fermi_level_at_valence_band_top_eV": {"+2": 0.23, "+1": 0.57, "0": 1.02, "-1": 2.47, "-2": 3.92}, "formation_energy_with_fermi_level_in_mid_gap_eV": 1.02, "growth_for_these_energies": {"favours_the_defect": "most", "chemical_potentials_from_elements_at_0_K_eV": {"Se": 0.0}, "in_equilibrium_with": ["elemental Se"]}, "opposite_growth": {"chemical_potentials_from_elements_at_0_K_eV": {"Se": -0.33}, "in_equilibrium_with": ["elemental As", "solid KAsSe₂ from the Materials Project", "solid KAg₃Se₂ from the Materials Project"], "adds_to_formation_energy_eV": 0.33}, "unpaired_electrons": {"+2": 0, "+1": 1, "0": 0, "-2": 0}, "capture_of_a_carrier": {"charge_before": -2, "captures": "hole", "zero_phonon_line_eV": 1.45, "relaxation_energy_eV": 0.47, "mean_phonon_energy_meV": 13, "huang_rhys_factor": 35.3, "classical_barrier_to_nonradiative_capture_eV": 0.52, "emission_peak_if_radiative_eV": 0.98, "emission_width_at_300_K_eV": 0.37}}, "structure": {"cell": {"a": 12.598, "b": 7.504, "c": 17.93, "beta": 127.96}, "sites": [["K", "4e", 0.0846, 0.1175, 0.2399], ["K", "4e", 0.2813, 0.6331, 0.6133], ["Ag", "4e", 0.0266, 0.0097, 0.4269], ["As", "4e", 0.2816, 0.0919, 0.6575], ["As", "4e", 0.3341, 0.558, 0.3699], ["As", "4e", 0.3863, 0.169, 0.5066], ["Se", "4e", 0.0889, 0.2234, 0.056], ["Se", "4e", 0.1527, 0.6924, 0.229], ["Se", "4e", 0.2158, 0.0943, 0.9196], ["Se", "4e", 0.2522, 0.5844, 0.959], ["Se", "4e", 0.3839, 0.2098, 0.8142], ["Se", "4e", 0.4582, 0.2426, 0.6644]], "relaxed_in": "r²SCAN+rVV10", "starting_structure": "a measured one from the Crystallography Open Database"}, "ground_state": {"method": "r²SCAN+rVV10", "program": "our DFT code", "energy_above_hull_meV_per_atom": 0, "magnetic_order": "none"}, "notes_on_the_results": {"notes": ["Aligned by the mean electrostatic potential, HSE06's valence-band top lies 0.30 eV below r²SCAN+rVV10's, and its conduction-band bottom 0.27 eV above r²SCAN+rVV10's, whose gap is 1.57 eV with the supercell's settings. Unless it is said below, a deep level stays put while those edges move, so its depth changes by that edge's shift.", "The level (0/−2) takes more than one electron at once, but there the charge −1 lies 0.00 eV higher, so near that a negative U isn't shown.", "At a charge of −2, it has 3 As at 2.40 to 2.92 Å and 1 K at 3.25 Å. At a charge of 0, it has 1 Se at 2.33 Å and 1 Ag at 2.66 Å, and one Se atom has moved 0.9 Å away from it. At a charge of +1, with one unpaired electron and 55% of the atoms' spin on three Se and one Ag, it has 1 Se at 2.28 Å and 1 Ag at 2.64 Å, and one Se atom has moved 0.9 Å away from it. At a charge of +2, it has 2 Se at 2.34 to 2.45 Å, and one K atom has moved 1.0 Å away from it.", "At a charge of −2 the defect can capture a hole from the valence-band top, which frees 1.45 eV. The atoms then move, by 11.2 amu^½ Å in mass-weighted distance, and give 0.47 eV to phonons, so the emission peaks at 0.98 eV. Of that relaxation, 0.05 eV is the correction for the cell's size, mostly for the ions' polarisation beyond it. The motion and its forces are only those within the cell. By the forces that set off that motion, the phonons' mean energy is 13 meV, and so the Huang–Rhys factor is 35. That makes the band 0.18 eV wide at half its height in the cold, and 0.37 eV at 300 K. The two states' parabolas cross 0.52 eV up, which is the classical barrier to capture without light. Any error in HSE06's gap passes into these energies. This capture is at the level (−1/−2), 1.45 eV above the valence-band top and 0.69 eV below the conduction-band bottom. That isn't among the levels above, since the state at a charge of −1 misses being stable by 0.00 eV where it comes nearest. In that state, with one unpaired electron and 55% of the atoms' spin on two Se, it has 2 As at 2.53 to 2.90 Å, 1 Se at 2.63 Å and 2 K at 3.18 to 3.53 Å. Stiff modes rule the phonons' mean energy, so the Huang–Rhys factor is a lower bound. In our tests in GaN, this method's emission peaks were 0.15 to 0.9 eV too low.", "With the Fermi level less than 0.18 eV below the conduction-band bottom its energy is below zero, so it would form until it had pushed the Fermi level back.", "The charge +1 is stable by only 0.06 eV, which is within this method's error, so it may not be stable at all. Each charge's spin was chosen at a k-point that splits degenerate levels, and in PBEsol unless another came close there, so a higher one may be the true one. Only its likeliest places were calculated, so a lower one may have been missed. Only the nearest neighbours are listed, so longer bonds may be left out."], "on_the_method": {"known_error": "This sort of defect wasn't checked systematically, but donors' levels deeper than 0.1 eV were 0.4 eV from measured ones on average, and anion vacancies' 0.6 eV; formation energies were 0.5 eV off for Schottky and Frenkel pairs, nearly all in halides, and a like calculation of neutral oxygen vacancies was 0.8 eV off."}}, "run_times": {"this_property": ["Our DFT code, r²SCAN single point, 2 runs (48 atoms): 25 s (12 k-points) and 40 s (32 k-points) on 16 vCPUs (Intel Xeon).", "Our DFT code, r²SCAN single point with band energies, 4 runs (48 atoms): from 31 s (18 k-points, bands at 4 k-points) to 2.2 min (12 k-points, bands at 55 k-points) on 16 vCPUs, summing to 5.6 min.", "Our DFT code, HSE06 single point with band energies (48 atoms, 4 k-points, bands at 3 k-points): 1.8 h on 32 vCPUs (Intel Xeon).", "Our DFT code, r²SCAN DFPT Γ-point phonons, permittivity and Born charges with their ground state (48 atoms, 12 k-points, further k-points of its own for the field's response): 22 min on 16 vCPUs (Intel Xeon).", "pydefect, finite-size charge corrections, 24 runs: 2 to 6 s each on 4 vCPUs (AMD EPYC), summing to 66 s.", "Its runs, timed or not, include those on the perfect crystal, and any on an element, but not those behind its hull of competing phases."]}}